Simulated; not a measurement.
{"formula": "Ni2PdCu5", "space_group": "C2/m", "property": "orbital make-up of the electronic states", "method": {"name": "r²SCAN, with Löwdin's projections of the states", "program": "our DFT code", "known_error": "In our tests on 61 crystals, our DFT code and VASP agreed within 0.05 eV on a centre and 1 point on a share nine times in ten, but another choice of orbitals often changes a share by 10 to 60% of itself, and typically moves a centre by 0.1 eV, or by 0.3 for an early metal's d and 0.7 for a metal's p."}, "notes": ["Our DFT code projects the states on free atoms' orbitals, made orthogonal by Löwdin's method, and our own script averages over energy, so counts and shares are approximate.", "A shell's centre is the mean energy of the middle 80% of its filled states, over all its element's atoms, and its marks are the means around their 10% and 90% points. Its count includes its share of the bonds, so a formally empty shell has one too.", "Energies are from the Fermi level, and states are counted down to −12 eV. A shell may have gaps between its marks, so its centre is a mean and needn't be a level. Weight in a distant band can pull a mark far out, and the centre too.", "Densities of states are of both spins, and are converged to about 5%, except beside narrow peaks and in dips. Those at the Fermi level are averaged over about 0.1 eV, so beside a steep edge they take in its tail.", "The rest of the states lies in shells that aren't named, such as most elements' outer s, or in no orbital, as between the atoms. Most metals' empty p shells aren't projected on, so their neighbours' counts and shares take in part of that weight."], "caution": "The crystal's structure or ground state is in some doubt; see the notes after the results.", "structure": {"cell": {"a": 8.015, "b": 3.598, "c": 7.216, "beta": 116.63}, "sites": [["Ni", "4i", 0.4994, 0, 0.2587], ["Pd", "2a", 0, 0, 0], ["Cu", "2c", 0, 0, 0.5], ["Cu", "4i", 0.2466, 0, 0.8671], ["Cu", "4i", 0.2518, 0, 0.3805]], "relaxed_in": "r²SCAN", "starting_structure": "a calculated one from the Alexandria database"}, "values": {"filled_shells": {"Ni 3d": {"electrons_per_atom": 9.0, "centre_eV": -1.21, "lower_mark_eV": -3.5, "upper_mark_eV": -0.4}, "Pd 4d": {"electrons_per_atom": 9.5, "centre_eV": -3.19, "lower_mark_eV": -5.0, "upper_mark_eV": -0.8}, "Cu 3d": {"electrons_per_atom": 9.8, "centre_eV": -2.79, "lower_mark_eV": -4.3, "upper_mark_eV": -1.3}}, "states_at_the_fermi_level_per_eV_per_atom": 0.58, "mean_states_per_eV_per_atom_in_ranges_from_the_fermi_level": {"−1.5 to 0 eV": 1.78, "−0.3 to 0 eV": 0.86, "0 to 0.3 eV": 0.48, "0 to 1.5 eV": 0.31}, "shares_at_the_fermi_level_percent": {"Ni 3d": 46, "Cu 3d": 20, "Pd 4d": 9, "the rest": 26}, "states_at_the_fermi_level_per_eV_per_atom_of_its_element": {"Ni 3d": 1.06, "Pd 4d": 0.41, "Cu 3d": 0.18}}, "ground_state": {"method": "r²SCAN", "program": "our DFT code", "energy_above_hull_meV_per_atom": 74, "magnetic_order": "antiferromagnetic", "kind_of_order_is_decided_in_this_method": false}, "notes_on_the_results": {"notes": ["Within 1.5 eV of the Fermi level the density of states, per eV and atom and averaged over about 0.1 eV, is highest (2.77) at −0.55 eV. It stays above half of that from −1.18 to −0.28 eV. Within 1.5 eV of the Fermi level it is lowest (0.25) at +1.10 eV.", "The remaining notes are on the crystal's structure and ground state.", "The magnetic order is undecided, since the lowest states are too close to rank with confidence. Only some starts reach its moments, and DFT often gives such a metal moments that the real one lacks, so this one's may not be real."]}, "run_times": {"this_property": ["Our DFT code, r²SCAN single point with density of states (16 atoms, 363 k-points, 2,000-point k-mesh for the density of states, spin-polarised): 4.8 min on 16 vCPUs (AMD EPYC)."]}}